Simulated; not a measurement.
{"formula": "W3MoTe8", "space_group": "P-6m2", "property": "refractive index and optical absorption", "method": {"name": "r²SCAN with spin–orbit coupling, by independent particles, with the shift that would give HSE06's gap without the coupling, and without excitons, local fields or phonons", "program": "dft", "known_error": "In our tests it missed 15 measured gaps of compounds of Tl, Pb or Bi by 0.4 eV on average, mostly too low, and eight refractive indices were 4% too high."}, "notes": ["Each transition is smeared by 0.1 eV, which limits how well an onset is placed.", "Local fields would lower the index and the absorption most for light polarised perpendicular to its layers. In our tests on four layered semiconductors, that index less the one within the layers was 0.2 to 0.6 too high, so a large birefringence may be half the real one, and a small one many times too small or of the wrong sign.", "The onsets share the error of HSE06's gap. In our tests on 150 semiconductors to which it gave 1 to 4 eV, HSE06 missed the measured gap by 0.3 eV on average, and was up to about 1 eV too narrow in ionic ones.", "The remaining notes are on the crystal's structure and ground state.", "Without spin–orbit coupling, a narrow gap in r²SCAN+rVV10 of a compound of Sb, Te, Hg or Tl can be too wide as well as too narrow.", "With spin–orbit coupling a gap in r²SCAN+rVV10 is usually too narrow, so it needn't be nearer the real one than the gap without."], "structure": {"cell": {"a": 3.54, "c": 28.406}, "sites": [["W", "1a", 0, 0, 0], ["W", "2h", "1/3", "2/3", 0.2501], ["Mo", "1b", 0, 0, 0.5], ["Te", "2g", 0, 0, 0.1868], ["Te", "2g", 0, 0, 0.3134], ["Te", "2h", "1/3", "2/3", 0.0633], ["Te", "2h", "1/3", "2/3", 0.4368]], "relaxed_in": "r²SCAN+rVV10", "starting_structure": "a calculated one from the Alexandria database"}, "values": {"refractive_index_at_long_wavelengths": 3.83, "electronic_permittivity": 14.6, "refractive_index_at_589_nm": 4.37, "refractive_index_at_589_nm_by_polarisation": {"across c": 4.64, "along c": 3.87}, "birefringence_at_long_wavelengths": 0.793, "birefringence_at_589_nm": 0.768, "abbe_number": null, "onset_of_direct_absorption_at_1_per_μm_eV": 1.16, "onset_above_band_gap_eV": 0.19, "onset_of_direct_absorption_at_10_per_μm_eV": 1.68, "direct_absorption_at_589_nm_per_μm": 26, "efficiency_of_an_ideal_solar_cell_0.5_μm_thick_by_direct_absorption_percent": 26.5}, "ground_state": {"method": "r²SCAN+rVV10", "program": "dft", "energy_above_hull_meV_per_atom": 23, "magnetic_order": "none"}, "notes_on_the_results": {"notes": ["Every transition is moved up by 0.30 eV, which without the coupling would make the least direct gap 1.24 eV, as in HSE06. The coupling narrows r²SCAN's least direct gap by 0.22 eV, to 0.72 eV, which the shift makes 1.01 eV. It narrows r²SCAN's band gap by 0.23 eV, and the same change turns the 1.20 eV in HSE06 into 0.97 eV.", "Some polarisation reaches 1 per μm at 1.14 eV, and at 1.65 eV all of them do, a spread of 0.51 eV. By axis, it is first reached at 1.14 eV across c and 1.65 eV along c.", "Up to 8 eV, the mean ε₂, smoothed, has peaks of 15 at 3.2 eV and 16 at 4.7 eV.", "Light of 589 nm lies above the direct gap, so the index there is the real part of a complex one, which we haven't tested and which can change fast with the wavelength. The mean index doesn't rise from 656 nm to 486, where it is 4.55 and 4.30, so it has no Abbe number.", "Sunlight (AM1.5G) offers 50.0 mA/cm² above the band gap of 0.97 eV, of which a film 500 nm thick on a mirror, with no reflection at its front, absorbs 42.6. With only the radiative loss of a perfect absorber with that gap, a film's efficiency would be 26.5%.", "Without the coupling, by the same functional and shift, absorption would reach 1 per μm at 1.35 eV, which is 0.15 eV above its band gap of 1.20 eV; the spread between polarisations would be 0.50 eV; at 589 nm the absorption would be 25 per μm and the index 4.55; a film's efficiency would be 29.1%."]}, "run_times": {"this_property": ["r²SCAN single point, 2 runs (12 atoms): 13 s (49 k-points) and 31 s (242 k-points) on 4 vCPUs (AMD EPYC).", "r²SCAN single point with band energies (12 atoms, 162 k-points, bands at 61 k-points): 17 s on 16 vCPUs (AMD EPYC).", "r²SCAN single point with band energies (12 atoms, 162 k-points, bands at 11 k-points): 29 s on 4 vCPUs (AMD EPYC).", "HSE06 single point with band energies (12 atoms, 64 k-points, bands at 6 k-points): 97 s on 16 vCPUs (AMD EPYC).", "HSE06 single point (12 atoms, 64 k-points): 53 s on 16 vCPUs (AMD EPYC).", "r²SCAN+SOC single point with band energies (12 atoms, 64 k-points, with a search for the band edges over many further k-points): 28 s on 16 vCPUs (AMD EPYC).", "r²SCAN+SOC single point with independent-particle optics (12 atoms, 162 k-points, 10,368-point k-mesh for the optics, 154 empty bands): 55 min on 32 vCPUs (AMD EPYC).", "r²SCAN single point with independent-particle optics (12 atoms, 162 k-points, 10,368-point k-mesh for the optics, 77 empty bands): 11 min on 16 vCPUs (AMD EPYC).", "r²SCAN single point with independent-particle optics (12 atoms, 200 k-points, 77 empty bands): 25 min on 4 vCPUs (AMD EPYC).", "Together these used 35 vCPU-hours."]}}